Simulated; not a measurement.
{"formula": "CuCd2GaSe4", "space_group": "I-42m", "property": "electronic permittivity and Born charges", "method": {"name": "HSE06 perturbation theory, with the ions held, on the structure from r²SCAN+rVV10", "program": "dft", "known_error": "In our tests of HSE06 on 19 crystals without moments, the electronic permittivity was typically 2% from the measured one, and at worst 35% too low."}, "notes": ["The structure's stability wasn't tested in HSE06.", "The remaining notes are on the crystal's structure and ground state.", "r²SCAN+rVV10 puts Cu's and Ag's filled d levels too high, so such a compound's gap is typically 0.6 to 1.1 eV too narrow, and can close."], "caution": "Some of these results are doubtful; see the notes after them.", "structure": {"cell": {"a": 5.802, "c": 11.782}, "sites": [["Cu", "2a", 0, 0, 0], ["Cd", "4d", 0, 0.5, 0.25], ["Ga", "2b", 0, 0, 0.5], ["Se", "8i", 0.2499, 0.2499, 0.3895]], "relaxed_in": "r²SCAN+rVV10", "starting_structure": "a calculated one from the Materials Project"}, "values": {"electronic_permittivity": null, "refractive_index": null, "principal_refractive_indices": null, "birefringence": null, "reflectance_below_the_gap": null, "electronic_polarisability_Å3_per_formula_unit": null, "electronic_permittivity_tensor": null, "born_charges_e": null}, "ground_state": {"method": "r²SCAN+rVV10", "program": "dft", "energy_above_hull_meV_per_atom": 21, "magnetic_order": "none"}, "notes_on_the_results": {"notes": ["The numbers that follow are only as calculated, and are too unsure to count as results. The response to a field didn't converge with the k-points of our usual mesh, and no finer one was run.", "Electronic permittivity ε∞, with the ions held: 6.59 in the plane of a and b and 6.55 along c, with a mean of 6.58. Well below the gap and above the vibrations, the mean gives a refractive index of 2.565, and the birefringence is 0.007, with the lower index for a field along c.", "Born charges in e, as means over directions: Cu +1.00, Cd +2.23 (principal values +2.10, +2.10 and +2.49), Ga +2.65, Se −2.03 (principal values −2.59, −1.97 and −1.52).", "Where the gap without exact exchange is narrow or closed, as it is here, HSE06's electronic permittivity can be far off."]}, "run_times": {"this_property": ["HSE06 single point (8 atoms, 36 k-points): 13 s on 16 vCPUs (AMD EPYC).", "HSE06 DFPT permittivity and Born charges with their ground state (8 atoms, 36 k-points): 10 min on 16 vCPUs (AMD EPYC).", "Together these used 2.8 vCPU-hours."]}}